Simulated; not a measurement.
{"title": "A matched pair for the selective deposition of Mo: MoCl₅, with OctPO₃H₂ as the inhibitor, on TiN(100) and on SiO₂", "precursor": "MoCl₅ [molybdenum pentachloride]", "inhibitor": "OctPO₃H₂ [octylphosphonic acid]", "co-reactant": "H₂ [hydrogen]", "series": ["Selective deposition: each precursor, after OctPO₃H₂ [octylphosphonic acid], on two surfaces. The first is bare TiN(100), and the second is amorphous SiO₂ with 4.1 OH per nm²", "Selective deposition: MoCl₅ [molybdenum pentachloride], after each inhibitor, on two surfaces. The first is bare TiN(100), and the second is amorphous SiO₂ with 4.1 OH per nm²"], "method": "Plane-wave PAW DFT, on periodic slabs. Learned potentials quenched any glass and proposed the poses and paths, and r²SCAN+rVV10 refined the lowest, so it gives the structures, bond lengths and charges. The other functionals' energies are single points on those structures, with hybrids only where the slab has a gap. A lower pose or path may exist, and only a few sorts of first reaction were searched. On a layer those were up to three sorts at what is left of the surface, and one attack on the inhibitor.", "known_errors": "Such calculations failed our test of whether they predict a measured selectivity. A kinetic rule, which we fixed beforehand, turned their energies into a call of growth on one surface, on the other, or with no selectivity. It was right for 22 of 50 published cases (44%), where always saying “no selectivity” is right for 25. Of the 25 selective cases it got 6 and had 3 backwards, and it called 9 of the other 25 selective. Where all the functionals agreed it was right for 19 of 38. On 24 further cases it got 11, as does that same guess. This tests the slabs, the energies and that rule together, and says nothing of any one energy's accuracy. The simpler comparisons of rates that are given here weren't tested themselves, and neither they nor the methods' agreement should be read as a forecast of whether or where a film grows. Each surface is one small, ideal patch, which is taken to stay as it is. A rate is that of the most reactive site that was found, however scarce, so a face with few such sites can seem as reactive as one with many. Steps, grain boundaries, dirt, later reactions, the precursor's decomposition in the gas and the growth of nuclei are left out, so a ratio of first steps' rates isn't a film's selectivity. This method's transition states missed our check against measurements: r²SCAN+rVV10 put 18 of 19, mostly of small molecules on silicon and metals, lower against the gas than experiments do, and was off by 0.38 eV on average (76% of their mean size, or 3.7 decades in a rate at 250 °C), and rev-vdW-DF2 by 0.30 eV (59%). A second check judged r²SCAN+rVV10's mean errors by pass marks that we fixed beforehand. Its measurements are mostly of small molecules, and its desorptions mostly of weakly bound ones, near 200 K. The 55 free-energy barriers to desorption from metals were 22% off, mostly too high, which passes, but is no better than guessing one value for all (rev-vdW-DF2 was 30% off, mostly too low, and misses). Without Au and Ag r²SCAN+rVV10's error is 32%, which would miss. The 31 on bare oxides and graphite were 18% off, which passes (rev-vdW-DF2 was 29% off, and misses). The 20 prefactors of desorption were 1.5 decades off, mostly too high, which only just passes, but is no better than guessing one value for all. The 16 free-energy barriers to a first reaction on metals were 26% off, mostly too low, which misses (rev-vdW-DF2 was 26% off, mostly too low, and misses). The 14 free-energy barriers to a layer's decomposition on metals were 51% off, mostly too high, which misses, and is no better than guessing one value for all (rev-vdW-DF2 was 50% off, and misses). The worst was four times too high, in a perfect layer that left its fragments no free site, and 3 more layers gave no value. The 10 chances that a precursor reacts at a collision were 4.2 decades off, too high in 8, which misses, and is no better than guessing one value for all (rev-vdW-DF2 was 4.0 decades off, too high in 8, and misses). About half of those references are our estimates from the dose that saturates a face, whereas the calculation is for its best site. The 12 chances that H₂ or CH₄ reacts at a collision with a metal were 1.6 decades off, too high in 12, which passes (rev-vdW-DF2 was 1.0 decades off, too high in 10, and passes). The 43 full layers' densities were 27% off, which misses. On metals the outcome was right for 42 of 43 molecules that react on heating, and 18 of 27 that leave whole, which misses. Another 5 of its slowest cases hadn't ended. No rate was checked for a precursor of Mo, Ru or Hf, on a native oxide, or for any precursor on a layer. The SiO₂ slab isn't in its lowest form. The values here count from the slab as it was prepared, unless they say otherwise.", "definitions": "Energies are electronic ones, in eV, with no zero-point term. A binding energy, a top and a reaction energy count from the surface and the molecule apart, and are negative where they lie lower. A reaction's top is its highest saddle, or what stands in for one, and its products may lie higher still. Its barrier is that top above the whole molecule's bound state, as it's given. No barrier was searched between that state and the gas or a path's start, so the desorption barrier is taken as the binding's size. A reaction's values are those of the site where its path was followed, and its product may lie lower at another. A table of the fastest reaction's rates takes each method's own fastest at each temperature. But on a layer each reaction's way in from the gas was followed too, and gives the top where it's the harder step. A layer's loss counts from the intact layer, with any co-reactant apart. It's that of one of the better-held molecules, so a weaker one may go sooner, and the last ones later. A method that has no value for it is given r²SCAN+rVV10's in the fates. Those and the uptakes are a freshly dosed layer's, before any co-reactant. A star marks what is bound to the surface, and ·H a molecule or ligand that has taken up a hydrogen.", "rates": {"about": "Rates are by transition-state theory, from each named method's energies on r²SCAN+rVV10's structures, with a value for each temperature. The spread is the range of the methods' logarithms. rev-vdW-DF2 and optB88-vdW are close kin, so their agreement shows little. Gases are ideal, with their translation, rigid rotation, symmetry number and spin. Calculated vibrations are r²SCAN+rVV10's harmonic ones, of the whole molecule and of the surface's light atoms that it engages. A small imaginary one counts as real, and any under 50 cm⁻¹ is raised to that. Vibrations from the clean face are r²SCAN+rVV10's harmonic ones for the same sort of state without the inhibitor, so they leave out any entropy that crowding takes. Estimated vibrations come from a rule of ours, which turns a gas's rigid motions into soft vibrations and is fitted to calculated ones, so their prefactors are only typical ones. On 919 calculated states, most of them outside that fit, it misses the free energy's thermal part by 12% on average (about 13-fold in a rate at 280 °C), and by far more with bulky ligands, so it's shifted to match a like calculated state where there is one. Every site is taken to cover 0.2 nm², to match the calculated one, to ignore its neighbours and to trap each molecule that strikes it while it's empty. Desorption follows from that by detailed balance. “At once” marks a constant over kT/h, about 10¹³ s⁻¹, where this theory fails and no spread is given. A reaction's rate is how fast an unreacted site is converted for good, if that were its only reaction. A product can fall back until its by-product leaves, or until a further step uses it up, which is assumed to take a second. Only the time that a site spends unreacted is counted, so a rate can exceed that step's. A reaction with no barrier, whose product lies below the bound molecule, is taken straight from the gas, with no wait as that molecule, so its rate is an upper limit. A layer's group that leaves as a molecule counts as lost only once it's in the gas. An H atom that splits off an arriving molecule on a metal is assumed not to return. The rate includes the wait for a molecule, so it can't exceed the collisions, and methods that all reach that limit may still differ on the barrier. Tunnelling, other conformers and a weakly bound molecule's free gliding are left out, so the spread isn't the whole error. These are single steps on an ideal face, and not rates of growth.", "celsius": [250, 400, 550], "pressures_Pa": {"inhibitor": 100, "co-reactant": 100}}, "surfaces": {"TiN(100)": {"is": "bare TiN(100)", "work_function_eV": {"r²SCAN+rVV10": 2.79}}, "SiO₂": {"is": "amorphous SiO₂ with 4.1 OH per nm²", "note": "This is one patch of 1.5 nm² of one glass, whose sites differ from each other and from other patches'. It has strained small rings, and hollows about 5 Å deep.", "slab's_band_edges_from_the_vacuum_eV": {"r²SCAN+rVV10": {"highest_filled": -8.15, "lowest_empty": -1.93}, "HSE06-D3(BJ)": {"highest_filled": -9.09, "lowest_empty": -1.75}}}}, "precursor_on_the_clean_surfaces": {"TiN(100)": {"cell": "1.16 nm², 104 atoms before the gas, 3×3 k-points and 510 eV", "whole_molecule": {"held_by": "4 bonds between its Cl and the face's Ti and 1 bond between its Mo and the face's N", "shortest_distances_Å": {"its Cl to the face's Ti": 2.42, "its Mo to the face's N": 2.23}, "its_most_stretched_bond": "Mo–Cl, by 10%", "bader_charge_of_the_bound_molecule_e": -1.43, "binding_energy_eV": {"r²SCAN+rVV10": -6.57, "rev-vdW-DF2": -5.69, "optB88-vdW": -5.89, "spread": "0.88 eV (13%)"}, "vibrations": "calculated", "desorption": {"log10_prefactor_per_second_at_400_C": 18.9, "log10_rate_constant_per_second": {"r²SCAN+rVV10": [-43.1, -29.3, -20.5], "rev-vdW-DF2": [-34.6, -22.7, -15.1], "optB88-vdW": [-36.6, -24.2, -16.4], "spread": [8.5, 6.6, 5.4]}}}, "fastest_reaction_by_r²SCAN+rVV10_at_400_C": {"equation": "MoCl₅ → MoCl₄* + Cl*", "doubts": ["Some of these results are doubtful; see the notes after them."], "sort": "scission of its Mo–Cl bond", "lengths_at_its_top_Å": {"Mo–Cl, parting": 3.46}, "bader_charge_of_the_gas's_atoms_at_its_end_e": -1.78, "barrier_eV": {"r²SCAN+rVV10": 0.94, "rev-vdW-DF2": 0.86, "optB88-vdW": 0.83, "spread": "0.11 eV (12%)"}, "top_eV": {"r²SCAN+rVV10": -5.63, "rev-vdW-DF2": -4.83, "optB88-vdW": -5.07, "spread": "0.80 eV (14%)"}, "reaction_energy_eV": {"r²SCAN+rVV10": -6.79, "rev-vdW-DF2": -5.97, "optB88-vdW": -6.19, "spread": "0.82 eV (12%)"}, "vibrations": "calculated", "log10_prefactor_per_second_at_400_C": 12.8, "notes_on_the_results": {"doubts": ["By r²SCAN+rVV10 at 400 °C its product mostly falls back, so its rate rests on the assumed further step, and would be higher if that is quicker."]}}, "log10_rate_of_the_fastest_reaction_per_site_per_second": {"r²SCAN+rVV10": [2.2, 1.7, 1.4], "rev-vdW-DF2": [2.8, 2.2, 1.8], "optB88-vdW": [2.9, 2.3]}}, "SiO₂": {"cell": "1.45 nm², 101 atoms before the gas, 1×1 k-points and 540 eV", "whole_molecule": {"held_by": "1 bond between its Mo and the face's O and 1 hydrogen bond between its Cl and the face's H", "shortest_distances_Å": {"its Mo to the face's O": 2.28, "its Cl to the face's H": 2.11}, "bader_charge_of_the_bound_molecule_e": -0.04, "binding_energy_eV": {"r²SCAN+rVV10": -1.08, "rev-vdW-DF2": -0.9, "optB88-vdW": -1.18, "HSE06-D3(BJ)": -1.15, "spread": "0.28 eV (26%)"}, "vibrations": "calculated", "desorption": {"log10_prefactor_per_second_at_400_C": 17.6, "log10_rate_constant_per_second": {"r²SCAN+rVV10": [8.3, 10.4, 11.7], "rev-vdW-DF2": [11.7, 12.8], "optB88-vdW": [7.4, 9.7, 11.1], "HSE06-D3(BJ)": [7.6, 9.9, 11.3]}}}, "fastest_reaction_by_r²SCAN+rVV10_at_400_C": {"equation": "O–H* + MoCl₅ → O–MoCl₄* + HCl", "doubts": ["Some of these results are doubtful; see the notes after them."], "sort": "exchange of its Cl with the face's O–H", "lengths_at_its_top_Å": {"O–H, parting": 1.83, "H–Cl, forming": 1.31, "Mo–O, forming": 1.96}, "barrier_eV": {"r²SCAN+rVV10": 0.66, "rev-vdW-DF2": 0.6, "optB88-vdW": 0.56, "HSE06-D3(BJ)": 0.64, "spread": "0.10 eV (15%)"}, "top_eV": {"r²SCAN+rVV10": -0.41, "rev-vdW-DF2": -0.31, "optB88-vdW": -0.62, "HSE06-D3(BJ)": -0.51, "spread": "0.31 eV (76%)"}, "reaction_energy_with_the_by_product_in_the_gas_eV": {"r²SCAN+rVV10": -0.2, "rev-vdW-DF2": -0.15, "optB88-vdW": -0.4, "HSE06-D3(BJ)": -0.35, "spread": "0.25 eV (125%)"}, "the_same_with_the_product_settled_to_a_lower_form_which_the_rates_do_not_use_eV": {"r²SCAN+rVV10": -0.67, "rev-vdW-DF2": -0.5, "optB88-vdW": -0.65, "HSE06-D3(BJ)": -0.72, "spread": "0.22 eV (33%)"}, "desorption_barrier_of_the_by_product_eV": {"r²SCAN+rVV10": 0.34, "rev-vdW-DF2": 0.31, "optB88-vdW": 0.4, "HSE06-D3(BJ)": 0.37, "spread": "0.09 eV (26%)"}, "vibrations": "calculated", "log10_prefactor_per_second_at_400_C": 13.3, "notes_on_the_results": {"doubts": ["Another proposed path, which might be lower, came to nothing in DFT."]}}, "log10_rate_of_the_fastest_reaction_per_site_per_second": {"r²SCAN+rVV10": [3.1, 2.3, 1.8], "rev-vdW-DF2": [2.2, 1.6, 1.2], "optB88-vdW": [4.1, 3.7, 3.1], "HSE06-D3(BJ)": [3.8, 3.0, 2.4], "spread": [2.1]}, "other_reactions": [{"equation": "MoCl₅ → MoCl₄* + Cl*", "no_result": "DFT followed it, but its top, its product or its rate was unsound, so its values are left out. As calculated it wasn't clearly faster than those that are given, though it might be."}]}}, "inhibitor_on_the_clean_surfaces": {"TiN(100)": {"cell": "1.78 nm², 160 atoms before the gas, 3×3 k-points and 540 eV", "doubts": ["Some of these results are doubtful; see the notes after them."], "whole_molecule": {"held_by": "1 bond between its P and the face's N, 3 bonds between its O and the face's Ti and 1 hydrogen bond between its H and the face's N", "shortest_distances_Å": {"its P to the face's N": 1.66, "its O to the face's Ti": 2.1, "its H to the face's N": 2.38}, "its_most_stretched_bond": "P–O, by 16%", "bader_charge_of_the_bound_molecule_e": -0.1, "binding_energy_eV": {"r²SCAN+rVV10": -2.24, "rev-vdW-DF2": -1.81, "optB88-vdW": -2.08, "spread": "0.43 eV (19%)"}, "vibrations": "calculated", "desorption": {"log10_prefactor_per_second_at_400_C": 22.5, "log10_rate_constant_per_second": {"r²SCAN+rVV10": [6.5, 9.4], "rev-vdW-DF2": [6.1, 9.8, 12.1], "optB88-vdW": [3.5, 7.7, 10.4]}}}, "fastest_reaction_by_r²SCAN+rVV10_at_400_C": {"equation": "OctPO₃H₂ → C₈H₁₈O₃P* + H*, by O–H scission, with the H going to the face's N", "doubts": ["Some of these results are doubtful; see the notes after them."], "sort": "scission of its O–H bond at the face's N", "bader_charge_of_the_gas's_atoms_at_its_end_e": -0.47, "reaction_energy_eV": {"r²SCAN+rVV10": -3.02, "rev-vdW-DF2": -2.54, "optB88-vdW": -2.87, "spread": "0.48 eV (16%)"}, "vibrations": "calculated", "notes_on_the_results": {"doubts": ["No barrier was found on the path to its product, so its rate is an upper limit.", "On its path the molecule comes near its periodic image, so the values include that contact."]}}, "notes_on_the_results": {"doubts": ["The bound molecule comes within 2.5 Å of its periodic image, so its energy includes that contact.", "The bound molecule's P has become five-fold, by a covalent bond to the face's N. The binding includes that addition, and no barrier to it was searched for."]}}, "SiO₂": {"cell": "2.90 nm², 202 atoms before the gas, 1×1 k-points and 540 eV", "whole_molecule": {"held_by": "2 hydrogen bonds between its O and the face's H and 2 hydrogen bonds between its H and the face's O", "shortest_distances_Å": {"its O to the face's H": 1.68, "its H to the face's O": 1.87}, "bader_charge_of_the_bound_molecule_e": 0.05, "binding_energy_eV": {"r²SCAN+rVV10": -1.79, "rev-vdW-DF2": -1.69, "optB88-vdW": -2.03, "HSE06-D3(BJ)": -1.92, "ωB97M-V": -1.79, "spread": "0.34 eV (19%)"}, "vibrations": "calculated", "desorption": {"log10_prefactor_per_second_at_400_C": 21.1, "log10_rate_constant_per_second": {"r²SCAN+rVV10": [4.8, 8.4, 10.7], "rev-vdW-DF2": [5.8, 9.2, 11.4], "optB88-vdW": [2.5, 6.7, 9.3], "HSE06-D3(BJ)": [3.6, 7.5], "ωB97M-V": [4.9, 8.5, 10.8]}}}, "fastest_reaction_by_r²SCAN+rVV10_at_400_C": {"equation": "OH* + OctPO₃H₂ → C₈H₁₈O₃P* + H₂O", "sort": "condensation of its O–H with the face's O–H group", "lengths_at_its_top_Å": {"O–H, parting": 1.23, "Si–O, parting": 1.77, "H–O, forming": 1.17, "Si–O, forming": 1.81}, "reaction_energy_with_the_by_product_in_the_gas_eV": {"r²SCAN+rVV10": -1.22, "rev-vdW-DF2": -1.11, "optB88-vdW": -1.35, "HSE06-D3(BJ)": -1.31, "ωB97M-V": -1.23, "spread": "0.24 eV (20%)"}, "desorption_barrier_of_the_by_product_eV": {"r²SCAN+rVV10": 0.29, "rev-vdW-DF2": 0.12, "optB88-vdW": 0.2, "HSE06-D3(BJ)": 0.09, "ωB97M-V": 0.27, "spread": "0.20 eV (69%)"}, "vibrations": "calculated and estimated", "log10_prefactor_per_second_at_400_C": 11.8}, "other_reactions": [{"equation": "OctPO₃H₂ → C₈H₁₈O₃P* + H*, by O–H scission, opening one of the face's Si–O bonds", "r²SCAN+rVV10": {"reaction_energy_eV": -1.97}, "notes_on_the_results": {"doubts": ["At 400 °C its product mostly falls back.", "A path with a saddle 0.17 eV lower was passed over, for its poorer product or its other stages."]}}]}}, "inhibitor_layers": {"TiN(100)": {"form": "a layer of PC₈H₁₈O₃ from OctPO₃H₂, held by O–Ti bonds (OctPO₃H₂ → PC₈H₁₈O₃* + ½ H₂)", "doubts": ["Some of these results are doubtful; see the notes after them."], "molecules_in_the_cell": 9, "molecules_per_nm2": 5.0, "height_Å": 13.1, "bonds_to_the_face": {"O–Ti": {"for_each_molecule": 2.0, "mean_Å": 2.05}}, "share_of_the_face_hidden_from_above": 1.0, "widest_opening_from_above_Å": 0.3, "widest_opening_with_one_missing_Å": 0.0, "energy_of_adding_the_first_eV": {"r²SCAN+rVV10": -3.73, "rev-vdW-DF2": -3.21, "optB88-vdW": -3.6, "spread": "0.52 eV (14%)"}, "loss_by_heat": {"equation": "4 PC₈H₁₈O₃* → P₂C₁₆H₃₄O₅* + PC₈H₁₉O₃* + PC₈H₁₇O₃* + H₂O*", "doubts": ["An acid's layer on a metal may also decompose by C–H scission, which wasn't searched, and so may go far sooner than this.", "Some of these results are doubtful; see the notes after them."], "top_eV": {"r²SCAN+rVV10": 2.08, "rev-vdW-DF2": 1.8, "optB88-vdW": 1.75, "spread": "0.33 eV (16%)"}, "reaction_energy_eV": {"r²SCAN+rVV10": 1.47, "rev-vdW-DF2": 1.31, "optB88-vdW": 1.3, "spread": "0.17 eV (12%)"}, "vibrations": "calculated and estimated", "log10_rate_of_crossing_its_top_per_molecule_per_second": {"r²SCAN+rVV10": [-6.6, -2.2, 0.7], "rev-vdW-DF2": [-3.9, -0.1, 2.4], "optB88-vdW": [-3.5, 0.3, 2.7], "spread": [3.1, 2.5, 2.0]}, "notes_on_the_results": {"doubts": ["By r²SCAN+rVV10 at 400 °C its product mostly falls back, so its rate of crossing is an upper limit on its decomposing by this path.", "A stretch of its way has no located saddle, and a higher one may lie there.", "Its saddle is very loose, or another motion's.", "Bonds other than its own changed too, and the energies include that.", "In 4 PC₈H₁₈O₃* → P₂C₁₆H₃₄O₅* + PC₈H₁₉O₃* + PC₈H₁₇O₃* + H₂O* nothing was followed to the gas. Its products lie where the path ended, which may be far above their lowest places. So the molecule may decompose nearly as fast as it crosses that top."]}}, "loss_by_H₂": {"equation": "C₈H₁₈O₃P* + H₂ → OctPO₃H₂ + H*", "doubts": ["Some of these results are doubtful; see the notes after them."], "top_eV": {"r²SCAN+rVV10": 1.41, "rev-vdW-DF2": 1.54, "optB88-vdW": 1.58, "spread": "0.17 eV (12%)"}, "note": "In r²SCAN+rVV10 its top is crossed far faster than this, and the rate is set by the escape of what leaves.", "reaction_energy_with_the_by_product_adsorbed_eV": {"r²SCAN+rVV10": 1.14, "rev-vdW-DF2": 1.25, "optB88-vdW": 1.29, "spread": "0.15 eV (13%)"}, "reaction_energy_with_the_by_product_in_the_gas_eV": {"r²SCAN+rVV10": 4.43, "rev-vdW-DF2": 4.13, "optB88-vdW": 4.82, "spread": "0.69 eV (16%)"}, "vibrations": "calculated", "log10_rate_per_molecule_per_second": {"r²SCAN+rVV10": [-29.4, -19.8, -13.8], "rev-vdW-DF2": [-26.4, -17.5, -11.9], "optB88-vdW": [-33.1, -22.7, -16.2], "spread": [6.7, 5.2, 4.3]}, "notes_on_the_results": {"doubts": ["Its saddle is very loose, or another motion's."]}}, "notes_on_the_results": {"doubts": ["One more molecule wasn't tried, as the search stops at 20 molecules or 440 atoms, so the layer may not be full.", "The program warned of the cell with 8 molecules (density in vacuum).", "The program warned of the cell with 9 molecules (density in vacuum).", "The program warned of the layer with a hole (density in vacuum)."]}}, "SiO₂": {"form": "a layer of PC₈H₁₈O₃ from OctPO₃H₂, held by O–Si bonds, in place of some of the face's OH (OctPO₃H₂ + OH* → PC₈H₁₈O₃* + H₂O)", "molecules_in_the_cell": 6, "molecules_per_nm2": 4.1, "height_Å": 9.7, "bonds_to_the_face": {"O–Si": {"for_each_molecule": 1.2, "mean_Å": 1.67}}, "share_of_the_face_hidden_from_above": 1.0, "widest_opening_from_above_Å": 0.2, "widest_opening_with_one_missing_Å": 0.7, "energy_of_adding_the_first_eV": {"r²SCAN+rVV10": -1.18, "rev-vdW-DF2": -1.12, "optB88-vdW": -1.49, "HSE06-D3(BJ)": -1.34, "ωB97M-V": -1.28, "spread": "0.37 eV (31%)"}, "loss_by_H₂": {"equation": "C₈H₁₈O₃P* + H₂ → OctPO₃H₂ + H* (one of its paths)", "doubts": ["Some of these results are doubtful; see the notes after them."], "top_eV": {"r²SCAN+rVV10": 1.4, "rev-vdW-DF2": 1.18, "optB88-vdW": 1.26, "HSE06-D3(BJ)": 1.27, "ωB97M-V": 1.57, "spread": "0.39 eV (28%)"}, "reaction_energy_with_the_by_product_in_the_gas_eV": {"r²SCAN+rVV10": 2.44, "rev-vdW-DF2": 1.98, "optB88-vdW": 2.52, "HSE06-D3(BJ)": 2.2, "ωB97M-V": 2.55, "spread": "0.57 eV (23%)"}, "vibrations": "calculated and estimated", "log10_rate_per_molecule_per_second": {"r²SCAN+rVV10": [-11.0, -6.8, -4.7], "rev-vdW-DF2": [-7.8, -5.1, -3.4], "optB88-vdW": [-11.7, -6.3, -3.9], "HSE06-D3(BJ)": [-9.0, -5.8, -4.0], "ωB97M-V": [-12.2, -8.0, -5.8], "spread": [4.4, 2.9, 2.4]}, "notes_on_the_results": {"doubts": ["The layer is crowded, in that its weakest molecule gains 0.4 eV less than a lone one in r²SCAN+rVV10. Any one molecule's loss can relieve that, so a fast loss may only thin the layer."]}}}}, "precursor_on_a_full_layer": {"TiN(100)": {"note": "These take the layer as given, though r²SCAN+rVV10 doesn't show it to stay at 550 °C.", "cell": "1.78 nm², with 430 atoms in the slab and its layer, 2×2 k-points and a cutoff of 540 eV", "doubts": ["Some of these results are doubtful; see the notes after them."], "whole_molecule": {"held_by": "the charge that it has traded with the surface, with no bond or hydrogen bond, going by distances", "shortest_distances_Å": {"its Cl to an inhibitor's H": 2.84}, "bader_charge_of_the_bound_molecule_e": -0.47, "binding_energy_eV": {"r²SCAN+rVV10": -1.25, "rev-vdW-DF2": -0.87, "optB88-vdW": -1.12, "spread": "0.38 eV (30%)"}, "vibrations": "estimated", "desorption": {"log10_prefactor_per_second_at_400_C": 16.8, "log10_rate_constant_per_second": {"r²SCAN+rVV10": [6.2, 8.6, 10.1], "rev-vdW-DF2": [9.8, 11.4, 12.4], "optB88-vdW": [7.4, 9.5, 10.8], "spread": [3.6, 2.8, 2.3]}}}, "fastest_reaction_by_r²SCAN+rVV10_at_400_C": {"equation": "[C₈H₁₇O₃P]H* + MoCl₅ → [C₈H₁₇O₃P]MoCl₄* + HCl, where the inhibitor's group is in square brackets", "sort": "an attack at the inhibitor's own O–H", "lengths_at_its_top_Å": {"O–H, parting": 1.14, "H–Cl, forming": 1.59, "Mo–O, forming": 2.5}, "barrier_eV": {"rev-vdW-DF2": 1.83, "optB88-vdW": 1.68}, "top_eV": {"rev-vdW-DF2": 0.96, "optB88-vdW": 0.55}, "reaction_energy_with_the_by_product_in_the_gas_eV": {"r²SCAN+rVV10": -0.94, "rev-vdW-DF2": 0.23, "optB88-vdW": -0.12, "spread": "1.17 eV (124%)"}, "vibrations": "estimated", "log10_prefactor_per_second_at_400_C": 10.8}, "other_reactions": [{"equation": "MoCl₅ → MoCl₄* + Cl*", "doubts": ["Some of these results are doubtful; see the notes after them."], "r²SCAN+rVV10": {"reaction_energy_eV": -2.18}, "notes_on_the_results": {"doubts": ["Its saddle wasn't followed down to the reactants and the products.", "Its product is a neutral MoCl₄ with no bond to the face or the layer, which could desorb. That wasn't calculated, so its rate isn't that of anything's staying, and leaves out any escape before that product falls back."]}}], "notes_on_the_results": {"doubts": ["The bound precursor is partly or wholly an ion, with no bond to the face or the layer. Such ions repel, so this binding holds only for about one to a cell, and doesn't show that they would fill the sites. No hybrid checked that transfer of charge, which semilocal functionals tend to overstate."]}}, "SiO₂": {"cell": "1.45 nm², with 269 atoms in the slab and its layer, 1×1 k-points and a cutoff of 540 eV", "doubts": ["Some of these results are doubtful; see the notes after them."], "not_searched": ["The layer leaves no site for exchange of its Cl with the face's O–H.", "The clean face's reaction MoCl₅ → MoCl₄* + Cl* wasn't searched here."], "whole_molecule": {"held_by": "no bond or hydrogen bond, going by distances", "shortest_distances_Å": {"its Cl to an inhibitor's H": 2.91}, "height_of_its_Mo_above_the_undisturbed_layer's_highest_heavy_atom_Å": 0.4, "bader_charge_of_the_bound_molecule_e": -0.01, "binding_energy_eV": {"r²SCAN+rVV10": -0.56, "rev-vdW-DF2": -0.5, "optB88-vdW": -0.74, "HSE06-D3(BJ)": -0.64, "spread": "0.24 eV (43%)"}, "vibrations": "estimated", "desorption": {"log10_rate_constant_per_second": {"r²SCAN+rVV10": [12.5, "at once", "at once"], "rev-vdW-DF2": ["at once", "at once", "at once"], "optB88-vdW": [10.8, 12.1, 12.9], "HSE06-D3(BJ)": [11.7, 12.8, "at once"]}}}, "fastest_reaction_by_r²SCAN+rVV10_at_400_C": {"equation": "[C₈H₁₇O₃P]H* + MoCl₅ → [C₈H₁₇O₃P]MoCl₄* + HCl, where the inhibitor's group is in square brackets", "sort": "an attack at the inhibitor's own O–H", "reaction_energy_with_the_by_product_in_the_gas_eV": {"r²SCAN+rVV10": -0.07, "rev-vdW-DF2": 0.14, "optB88-vdW": -0.18, "HSE06-D3(BJ)": -0.21, "spread": "0.35 eV"}, "vibrations": "estimated", "notes_on_the_results": {"doubts": ["Its energy rises all the way to its products, with no transition state."]}}, "notes_on_the_results": {"doubts": ["D3's coefficients for Mo switch near these structures, by a step of about 0.11 eV for each such atom, so HSE06-D3(BJ)'s values are less sure."]}}}, "precursor_on_a_layer_with_one_molecule_missing": {"TiN(100)": {"note": "These take the layer as given, though r²SCAN+rVV10 doesn't show it to stay at 550 °C.", "cell": "1.78 nm², with 400 atoms in the slab and its layer, 2×2 k-points and a cutoff of 540 eV", "doubts": ["Some of these results are doubtful; see the notes after them."], "whole_molecule": {"held_by": "the charge that it has traded with the surface, with no bond or hydrogen bond, going by distances", "shortest_distances_Å": {"its Cl to an inhibitor's H": 2.7}, "height_of_its_Mo_above_the_undisturbed_layer's_highest_heavy_atom_Å": -0.2, "bader_charge_of_the_bound_molecule_e": -0.58, "binding_energy_eV": {"r²SCAN+rVV10": -1.58, "rev-vdW-DF2": -1.25, "optB88-vdW": -1.62, "spread": "0.37 eV (23%)"}, "vibrations": "estimated", "desorption": {"log10_prefactor_per_second_at_400_C": 16.8, "log10_rate_constant_per_second": {"r²SCAN+rVV10": [3.0, 6.1, 8.1], "rev-vdW-DF2": [6.2, 8.6, 10.1], "optB88-vdW": [2.6, 5.8, 7.8], "spread": [3.6, 2.8, 2.3]}}}, "fastest_reaction_by_r²SCAN+rVV10_at_400_C": {"equation": "[C₈H₁₇O₃P]H* + MoCl₅ → [C₈H₁₇O₃P]MoCl₄* + HCl, where the inhibitor's group is in square brackets", "doubts": ["Some of these results are doubtful; see the notes after them."], "sort": "an attack at the inhibitor's own O–H", "lengths_at_its_top_Å": {"O–H, parting": 1.16, "H–Cl, forming": 1.56, "Mo–O, forming": 2.38}, "barrier_eV": {"r²SCAN+rVV10": 1.05, "rev-vdW-DF2": 1.79, "optB88-vdW": 1.74, "spread": "0.74 eV (70%)"}, "top_eV": {"r²SCAN+rVV10": -0.53, "rev-vdW-DF2": 0.54, "optB88-vdW": 0.12, "spread": "1.07 eV (202%)"}, "reaction_energy_with_the_by_product_in_the_gas_eV": {"r²SCAN+rVV10": -0.98, "rev-vdW-DF2": -0.02, "optB88-vdW": -0.4, "spread": "0.96 eV (98%)"}, "vibrations": "estimated", "log10_prefactor_per_second_at_400_C": 10.8, "notes_on_the_results": {"doubts": ["Its saddle wasn't followed down to the reactants and the products."]}}, "other_reactions": [{"equation": "MoCl₅ → MoCl₄* + Cl*", "doubts": ["Some of these results are doubtful; see the notes after them."], "r²SCAN+rVV10": {"reaction_energy_eV": -2.1}, "notes_on_the_results": {"doubts": ["At 400 °C its product mostly falls back.", "Its saddle wasn't followed down to the reactants and the products.", "Its product is a neutral MoCl₄ with no bond to the face or the layer, which could desorb. That wasn't calculated, so its rate isn't that of anything's staying, and leaves out any escape before that product falls back."]}}], "notes_on_the_results": {"doubts": ["The bound precursor is partly or wholly an ion, with no bond to the face or the layer. Such ions repel, so this binding holds only for about one to a cell, and doesn't show that they would fill the sites. No hybrid checked that transfer of charge, which semilocal functionals tend to overstate."]}}, "SiO₂": {"cell": "1.45 nm², with 241 atoms in the slab and its layer, 1×1 k-points and a cutoff of 540 eV", "doubts": ["Some of these results are doubtful; see the notes after them."], "not_searched": ["The clean face's reaction MoCl₅ → MoCl₄* + Cl* wasn't searched here."], "whole_molecule": {"held_by": "no bond or hydrogen bond, going by distances", "shortest_distances_Å": {"its Cl to an inhibitor's H": 2.7}, "height_of_its_Mo_above_the_undisturbed_layer's_highest_heavy_atom_Å": -0.7, "bader_charge_of_the_bound_molecule_e": -0.01, "binding_energy_eV": {"r²SCAN+rVV10": -0.77, "rev-vdW-DF2": -0.76, "optB88-vdW": -0.92, "HSE06-D3(BJ)": -0.87, "spread": "0.16 eV (21%)"}, "vibrations": "estimated", "desorption": {"log10_prefactor_per_second_at_400_C": 16.5, "log10_rate_constant_per_second": {"r²SCAN+rVV10": [10.5, 11.8, 12.7], "rev-vdW-DF2": [10.6, 12.0, 12.8], "optB88-vdW": [9.0, 10.7, 11.8], "HSE06-D3(BJ)": [9.5, 11.1, 12.1], "spread": [1.6, 1.3, 1.0]}}}, "notes_on_the_results": {"doubts": ["The search met a form of the layer that lies 0.26 eV below the one that it was given, and its energies count from that.", "D3's coefficients for Mo switch near these structures, by a step of about 0.11 eV for each such atom, so HSE06-D3(BJ)'s values are less sure."]}}}, "comparison": {"about": "These are calculated steps on ideal slabs, and no forecast of whether or where a film grows, even where the methods agree. A rule that we built on such steps called 22 of 50 published cases of selective deposition rightly (44%), where always saying “no selectivity” gets 25. What follows comes from the same states as the rates above. The precursor's uptake is how often an empty site gains it for at least a second. Where the bound molecule stays that long, every collision is assumed to count, less any that a calculated saddle before that state turns back. Otherwise it's the collisions times the chance of its likeliest reaction that leaves its central atom there. It has a range where a product can fall back or carry that atom off, or where the whole molecule, if it ignored its neighbours, would fill most sites but leaves within a second, as the further step that uses that state up takes a second or no time. Where r²SCAN+rVV10 has a by-product leave within that second, its calculated exit is the further step, and gives no range. By our own criterion the inhibitor stays where a lone molecule takes the layer's form within 100 s at 100 Pa, and then can't return to the gas within a second. A form that loses an H to a metal, or an acidic one to a bare metallic nitride's N or a metal's adsorbed O (whose hop to the metal is assumed), stays instead unless it's over 0.2 eV uphill in free energy, with that H adsorbed or gone as H₂ at 0.1 Pa, and always where we lack the H's energy. The layer is then taken to be complete, unless heat removes one of its molecules, or takes one over the top of a scission on a metal (other than a β hydrogen's), within a second, which may only thin it, and the precursor then has no rate. Nor has it where a form that wouldn't last crosses such a top, or loses one of two fragments other than H, sooner than it returns to the gas. Otherwise, where no form stays the surface is taken to be clean, though a few molecules may still break there, and where only another form does, whose layer wasn't calculated, the precursor has no rate. A layer is full by our own cut-off on what a further molecule gains, and a missing molecule's site is as it was before the inhibitor came. Further bonds, cross-links and reactions of a molecule's leftover ligands are left out, and only a few sorts of loss were searched. A form that has given off a by-product is assumed not to return, though on a hydroxylated oxide it might, by taking a neighbouring OH's proton.", "the_inhibitor's_fate": {"TiN(100)": {"note": "These leave out a possible way of decomposing, which wasn't searched.", "r²SCAN+rVV10": ["stays", "stays", "thins or decomposes"], "rev-vdW-DF2": ["stays", "stays", "thins or decomposes"], "optB88-vdW": ["stays", "thins or decomposes", "thins or decomposes"]}, "SiO₂": {"note": "These leave out its decomposition, which has no calculated rate.", "r²SCAN+rVV10": ["stays", "stays", "stays"], "rev-vdW-DF2": ["stays", "stays", "stays but may not fill its layer"], "optB88-vdW": ["stays", "stays", "stays"], "HSE06-D3(BJ)": ["stays", "stays", "stays"], "ωB97M-V": ["stays", "stays", "stays"]}}, "log10_of_the_precursor's_uptake_on_TiN(100)_over_that_on_SiO₂": {"without the inhibitor": {"r²SCAN+rVV10": [1.0, 1.8, 2.2], "rev-vdW-DF2": [2.0, 2.5, 2.8], "optB88-vdW": [0.0, 0.4, 1.0], "spread": [2.0, 2.1, 1.8]}}, "at_400_C": {"the inhibitor": "By r²SCAN+rVV10, on TiN(100) the inhibitor stays, and on SiO₂ it stays. On TiN(100) heat breaks up a better-held molecule of the layer in very roughly 10^2 s (4 PC₈H₁₈O₃* → P₂C₁₆H₃₄O₅* + PC₈H₁₉O₃* + PC₈H₁₇O₃* + H₂O*, +1.5 eV), though its fragments may rejoin. What that leaves can differ from the calculated gap. On TiN(100) the layer may decompose far sooner than calculated, by a scission that wasn't searched. On SiO₂ no rate is given for the layer's loss by heat. By optB88-vdW, on TiN(100) it thins or decomposes.", "without the inhibitor": "By r²SCAN+rVV10, on TiN(100) the precursor binds by 6.6 eV and stays, and is assumed to be taken up at every collision, which is an upper limit, as any barrier on its way in is left out. On SiO₂ the precursor is taken up by reacting (O–H* + MoCl₅ → O–MoCl₄* + HCl), at about 10^2 s⁻¹. On SiO₂ that reaction may have an easier way than the one that is given, so the rate may be too low. Its calculated uptake is at least tenfold faster on TiN(100) by r²SCAN+rVV10 and rev-vdW-DF2, but within tenfold on the two by optB88-vdW. It's over 1 s⁻¹ on both by all 3 methods."}}, "run_times": {"about": "Measured hours of all the calculations that this pair draws on, most of which other records share. A card is a GPU.", "programs": ["dft", "dft", "PET-MAD-S 1.6.0", "dft-python", "simple-dftd3 1.7"], "r²SCAN+rVV10": {"core_hours": 4813.98}, "rev-vdW-DF2": {"core_hours": 323.44}, "optB88-vdW": {"core_hours": 397.06}, "HSE06-D3(BJ)": {"core_hours": 182.38, "card_hours": 0.07}, "ωB97M-V": {"core_hours": 288.34, "card_hours": 0.03}, "searches, and other runs": {"core_hours": 1970.54, "card_hours": 0.42}}}